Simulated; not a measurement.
{"formula": "CuHfSnS3", "space_group": "Pmma", "property": "electric field gradients and quadrupole couplings", "method": {"name": "r²SCAN+rVV10", "program": "dft", "known_error": "In our tests on 74 crystals, 83 quadrupole couplings of various elements lay typically 10% from the measured ones, and within 25% four times in five, though small ones can be far off."}, "notes": ["The gradients are for atoms at rest. Vzz is the tensor's principal value of largest size. A coupling is the size of eQVzz/h, for the isotope's tabulated quadrupole moment Q (Stone, IAEA, INDC(NDS)-0833, 2021). A site's number counts its element's sites in the structure's order.", "Spin–orbit coupling is left out, which can move the gradients at and beside Hf and Sn. In our tests it moved some heavy elements' by next to nothing, and Bi's in Bi₂Se₃ by over half."], "caution": "Some of these results are doubtful; see the notes after them.", "values": {"sites": {"Cu": {"Vzz_1e21_V_per_m2": -2.87, "asymmetry": 0.8, "Vzz_axis": "along b", "isotope": "63Cu", "quadrupole_coupling_size_MHz": 15.3, "highest_NQR_line_MHz": 8.42}, "Hf": {"Vzz_1e21_V_per_m2": -7.16, "asymmetry": 0.25, "isotope": "177Hf", "quadrupole_coupling_size_MHz": 583, "highest_NQR_line_MHz": 124}, "Sn": {"Vzz_1e21_V_per_m2": -27.0, "asymmetry": 0.14}, "S1": {"Vzz_1e21_V_per_m2": -2.1, "asymmetry": 0.14, "isotope": "33S", "quadrupole_coupling_size_MHz": 3.52, "highest_NQR_line_MHz": 1.77}, "S2": {"Vzz_1e21_V_per_m2": -5.47, "asymmetry": 0.61, "isotope": "33S", "quadrupole_coupling_size_MHz": 9.18, "highest_NQR_line_MHz": 4.87}}}, "structure": {"cell": {"a": 9.646, "b": 3.553, "c": 7.396}, "sites": [["Cu", "2e", 0.25, 0, 0.0911], ["Hf", "2b", 0, 0.5, 0], ["Sn", "2e", 0.25, 0, 0.4986], ["S", "2f", 0.25, 0.5, 0.8915], ["S", "4i", 0.0441, 0, 0.2425]], "relaxed_in": "r²SCAN+rVV10", "starting_structure": "a calculated one from the Alexandria database"}, "ground_state": {"method": "r²SCAN+rVV10", "program": "dft", "energy_above_hull_meV_per_atom": 106, "magnetic_order": "none"}, "notes_on_the_results": {"notes": ["By Löwdin's projections, Cu's d orbitals hold 9.71 electrons, and dxy + dx²−y² − (dxz + dyz)/2 − dz² is −0.07, with z along the axis of Vzz. These counts move charge from anions to cations, so they compare only between sites with like neighbours, and to about 0.03 electron. A positive imbalance makes Vzz more positive, but uneven p orbitals, which aren't counted, often outweigh it.", "At Hf, Sn, S1 and S2, a coarser mesh of k-points may change the gradient by up to a quarter, or by 0.04 × 10²¹ V/m² where it is small.", "Where the asymmetry is near 1, Vzz's sign and axis say little.", "The remaining notes are on the crystal's structure and ground state.", "The crystal's relaxation began in space group P2_1/m with 12 atoms in the primitive cell, and ended within 0.03 Å of the higher symmetry of space group Pmma."]}, "run_times": {"this_property": ["r²SCAN+rVV10 single point with electric field gradients, 2 runs (12 atoms): 18 s (352 k-points) and 34 s (720 k-points) on 16 vCPUs (AMD EPYC).", "r²SCAN+rVV10 single point (12 atoms, 352 k-points): 16 s on 16 vCPUs (AMD EPYC).", "Together these used 18 vCPU-minutes."]}}